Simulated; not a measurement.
{"formula": "LiPd6Pt", "space_group": "Fm-3m", "property": "relaxed structure and formation energy", "method": {"name": "r²SCAN", "program": "dft", "known_error": "On alloys and other crystals with few anions or none in our tests, it missed measured formation enthalpies by 0.05 eV per atom and volumes by 1.5% on average. Its competing phases and elements may have used any of our builds. Put on one zero, their energies agreed within 0.13 meV per atom in nine of ten, but about one magnetic run in fifty ended in another state."}, "notes": ["A learned potential took the relaxation's first steps, and DFT finished it. No distortion of lower symmetry was looked for, except any that an order of spins or orbitals brings, so the crystal may be unstable against one.", "The values with spin–orbit coupling rest on a further run, with no atom moved and the spins started along c. All the others leave it out.", "The hull is built from a list of measured and predicted phases of these elements, in the same method. Most of those were relaxed by a learned potential and then loosely by DFT, which in a few left the potential's cell as it was.", "In our tests the cohesive energies of 22 transition metals missed by 0.4 eV per atom on average, and a compound carries its elements' errors in proportion.", "The states at the Fermi level are averaged over about 0.1 eV.", "The formation energy is relative to bcc Li, fcc Pd (ferromagnetic in r²SCAN, unlike the real metal; the moments lower that metal by about 10 meV per Pd atom) and fcc Pt.", "Our list of phases has no other structure of this formula, so none was compared."], "caution": "Some of these results are doubtful; see the notes after them.", "values": {"formation_energy_eV_per_atom": -0.195, "energy_above_hull_meV_per_atom": 0, "cohesive_energy_eV_per_atom": 4.18, "band_gap_eV": 0.0, "states_at_fermi_level_per_eV_per_atom": 1.33, "unenhanced_sommerfeld_coefficient_mJ_per_K2_per_mol_of_atoms": 3.14, "density_g_per_cm3": 11.95, "volume_Å3_per_atom": 14.6, "magnetic_order": "ferromagnetic", "kind_of_order_is_decided_in_this_method": false, "net_moment_μB_per_formula_unit": 1.1, "formation_energy_with_spin_orbit_eV_per_atom": -0.197, "band_gap_with_spin_orbit_eV": 0.0, "dimensions_of_bonding": 3, "is_polar": false, "nearest_neighbours_Å": {"Li–Pd": 2.74, "Pd–Pt": 2.74}, "neighbours": {"Li": "12 Pd at 2.74 Å [cuboctahedron]", "Pd": "2 Li at 2.74 Å, 8 Pd at 2.74 Å and 2 Pt at 2.74 Å [cuboctahedron]", "Pt": "12 Pd at 2.74 Å [cuboctahedron]"}, "shortest_distances_of_other_pairs_Å": {"Li–Pt": 3.88}, "lowest_mixture_of_other_formulas": [{"formula": "LiPd2Pt", "space_group": "Cmmm", "share_of_atoms": 0.5, "formation_energy_eV_per_atom": -0.376, "structure_is_from": "OQMD"}, {"formula": "Pd", "share_of_atoms": 0.5}], "energy_above_that_mixture_meV_per_atom": -8}, "structure": {"cell": {"a": 7.76}, "sites": [["Li", "4a", 0, 0, 0], ["Pd", "24d", 0, 0.25, 0.25], ["Pt", "4b", 0.5, 0.5, 0.5]], "relaxed_in": "r²SCAN", "before_relaxation": {"source": "a calculated one from the Open Quantum Materials Database", "space_group": "Fm-3m", "cell": {"a": 7.841}, "sites": [["Li", "4a", 0, 0, 0], ["Pd", "24d", 0, 0.25, 0.25], ["Pt", "4b", 0.5, 0.5, 0.5]]}}, "notes_on_the_results": {"notes": ["The relaxed crystal is itself among the listed phases, one from OQMD.", "The magnetic order is undecided, since the lowest states are too close to rank with confidence. DFT often gives a metal weak moments that the real one lacks, so this one's may not be real.", "Its states at the Fermi level have no value with spin–orbit coupling, since the ground state and the further runs with it and without it don't all have the same net moment, which may or may not be the coupling's doing.", "Spin–orbit coupling takes its largest spin moment from 0.24 to 0.16 μB."]}, "run_times": {"relaxation_and_ground_state": ["The learned potential PET-MAD, first guess at the structure, which DFT may not use (8 atoms): 12 s on 4 vCPUs (AMD EPYC).", "r²SCAN single point, 15 runs: from 3 s (8 atoms, 7×7×7 k-mesh, light settings) to 90 s (16 atoms, 216 k-points, spin-polarised, light settings) on 4 vCPUs, summing to 5.3 min.", "r²SCAN relaxation (8 atoms, 7×7×7 k-mesh, 5 steps): 6 s on 4 vCPUs (AMD EPYC).", "r²SCAN single point, 14 runs (8 atoms, 7×7×7 k-mesh, spin-polarised, light settings): 6 s to 3.6 min each on 4 vCPUs, summing to 12 min.", "r²SCAN single point with band energies (8 atoms, 9×9×9 k-mesh, bands at 72 k-points, spin-polarised): 10 s on 4 vCPUs (AMD EPYC 9R45).", "r²SCAN single point with density of states (8 atoms, 6×6×6 k-mesh, 12×12×12 k-mesh for the density of states, spin-polarised): 15 s on 4 vCPUs (Intel Xeon 6975P-C).", "r²SCAN+SOC single point with density of states (8 atoms, 6×6×6 k-mesh, 12×12×12 k-mesh for the density of states): 4.3 min on 4 vCPUs (Intel Xeon 6975P-C).", "Together these used 90 vCPU-minutes."]}}